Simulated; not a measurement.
{"formula": "Cu5O2(PO4)2", "space_group": "P-1", "property": "band gap", "method": {"name": "HSE06, without phonons or spin–orbit coupling", "program": "dft", "known_error": "In our tests on nine magnetic oxides of copper, HSE06's gap was always wider than the measured one, by 1.4 eV on average."}, "notes": ["Whether the gap is direct is judged in the zone of the magnetic cell, which is twice as large as the crystal's primitive cell and folds its bands.", "Excitations within a partly filled d shell can absorb light far below this gap.", "The remaining notes are on the crystal's structure and ground state.", "r²SCAN can choose the wrong magnetic order, or give one to a crystal that really has none."], "values": {"band_gap_eV": 3.41, "gap_type": "indirect", "least_direct_gap_eV": 3.47, "sizes_of_the_largest_moments_within_atomic_spheres_μB": {"Cu": 0.76, "O": 0.16}}, "structure": {"cell": {"a": 5.242, "b": 5.263, "c": 7.628, "alpha": 82.73, "beta": 89.67, "gamma": 68.25}, "sites": [["Cu", "1a", 0, 0, 0], ["Cu", "2i", 0.1182, 0.7497, 0.6381], ["Cu", "2i", 0.2845, 0.3824, 0.0545], ["P", "2i", 0.4505, 0.844, 0.2893], ["O", "2i", 0.0475, 0.6829, 0.8848], ["O", "2i", 0.1889, 0.8989, 0.3988], ["O", "2i", 0.3032, 0.3765, 0.6112], ["O", "2i", 0.3782, 0.7524, 0.1128], ["O", "2i", 0.4929, 0.8901, 0.7599]], "relaxed_in": "r²SCAN", "starting_structure": "a measured one from the Crystallography Open Database"}, "ground_state": {"method": "r²SCAN", "program": "dft", "energy_above_hull_meV_per_atom": 6, "band_gap_eV": 1.07, "magnetic_order": "antiferromagnetic"}, "run_times": {"this_property": ["HSE06 single point with band energies (34 atoms, 24 k-points, bands at 5 k-points, spin-polarised): 27 min on 16 vCPUs (Intel Xeon)."]}}